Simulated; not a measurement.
{"formula": "La3RuPt2Sn3", "space_group": "P-62m", "property": "electric field gradients and quadrupole couplings", "method": {"name": "r²SCAN", "program": "dft", "known_error": "These runs use's own PAW data, which differ from the ground state's."}, "notes": ["The gradients are for atoms at rest. Vzz is the tensor's principal value of largest size. A coupling is the size of eQVzz/h, for the isotope's tabulated quadrupole moment Q (Stone, IAEA, INDC(NDS)-0833, 2021).", "Spin–orbit coupling is left out, which can move the gradients at and beside Pt and Sn. In our tests it moved some heavy elements' by next to nothing, and Bi's in Bi₂Se₃ by over half.", "We haven't compared a gradient at Pt with measurement, so the known error doesn't cover it."], "caution": "Some of these results are doubtful; see the notes after them.", "structure": {"cell": {"a": 7.612, "c": 4.235}, "sites": [["La", "3f", 0.4137, 0, 0], ["Ru", "1a", 0, 0, 0], ["Pt", "2d", "1/3", "2/3", 0.5], ["Sn", "3g", 0.7587, 0, 0.5]], "relaxed_in": "r²SCAN", "starting_structure": "a guess, made by putting other elements into another crystal's structure, and relaxing or resizing it with learned potentials"}, "values": {"sites": {"La": {"Vzz_1e21_V_per_m2": -6.52, "asymmetry": 0.98, "isotope": "139La", "quadrupole_coupling_size_MHz": 32.5, "highest_NQR_line_MHz": 6.24}, "Ru": {"Vzz_1e21_V_per_m2": -1.22, "asymmetry": 0.0, "isotope": "101Ru", "quadrupole_coupling_size_MHz": 13.6, "highest_NQR_line_MHz": 4.09}, "Pt": {"Vzz_1e21_V_per_m2": 45.0, "asymmetry": 0.0, "Vzz_axis": "along c"}, "Sn": {"Vzz_1e21_V_per_m2": -15.3, "asymmetry": 0.23}}}, "ground_state": {"method": "r²SCAN", "program": "dft", "energy_above_hull_meV_per_atom": 0, "magnetic_order": "none"}, "notes_on_the_results": {"notes": ["By Löwdin's projections in the DFT code, Pt's d orbitals hold 9.02 electrons, and dxy + dx²−y² − (dxz + dyz)/2 − dz² is +0.03, with z along the axis of Vzz. These counts move charge from anions to cations, so they compare only between sites with like neighbours, and to about 0.03 electron. A positive imbalance makes Vzz more positive, but uneven p orbitals, which aren't counted, often outweigh it.", "The gradient at Pt is what is left of large parts that cancel.", "At La, Ru and Sn, a coarser mesh of k-points may change the gradient by up to a quarter, or by 0.04 × 10²¹ V/m² where it is small.", "Where the asymmetry is near 1, Vzz's sign and axis say little."]}, "run_times": {"this_property": ["r²SCAN single point with electric field gradients (9 atoms, 2,299 k-points): 3.6 min on 4 vCPUs (Intel Xeon).", "r²SCAN single point with electric field gradients on a coarser k-mesh as a check (9 atoms, 1,215 k-points): 82 s on 4 vCPUs (Intel Xeon).", "r²SCAN single point (9 atoms, 588 k-points): 46 s on 4 vCPUs (AMD EPYC).", "Together these used 23 vCPU-minutes."]}}